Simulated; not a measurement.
{"material": "Tl on InGaAs₂(001)", "family": "semiconductors under one contact", "design": {"semiconductor": "InGaAs2", "face": "(001)", "contact": "Tl"}, "name": "Tl on InGaAs₂(001)", "semiconductor": "InGaAs2", "semiconductor_face": "(001)", "contact": "Tl", "contact_structure": "hcp", "contact_space_group": "P6_3/mmc", "spin": "none, so any magnetic order is left out", "terminating_element": null, "segregated_element": null, "method": "Periodic cells of alternating semiconductor and contact, each with two interfaces and its own orientation of the contact, which takes the strain. The learned potential PET-MAD chose each cell's endings and arrangement. Our DFT code then relaxed all but the semiconductor's middle in r²SCAN (PAW, 480 eV). A barrier joins r²SCAN's Fermi level to the bulk's HSE06 band edges through the electrostatic potential in that middle, with spin–orbit coupling in the valence edge. It and the interface energy are means of the cell's two interfaces. The interface energy is against the bulk semiconductor and the strained contact, whose strain energy is the learned potential's, at the chemical potentials given, which are in the middle of any range that is left free, and against the pure element for any added atoms. That with no reservoir has each cell at the potentials that favour it least, of those that the two crystals allow with the difference between the two mixed elements held as given. A relaxation has settled once its forces are under 0.12 eV/Å and the next step promises under 0.03 eV, or once they are under 0.35 eV/Å and two steps have gained under 0.03 eV.", "check_against_measurements": {"summary": "The calculated electron barriers were compared with 84 published values, for cleanly laid metals and a few silicides on 16 semiconductors, and their difference between two semiconductors under one contact was 0.42 eV off (root mean square), or 0.38 eV without two partly finished cases. Diamond, SiC, GaN and ZnO were then set aside, as their barriers had been 0.6 to 1.2 eV off in separate checks of changing the contact, and on the other eleven it was 0.30 eV off, against 0.58 eV for predicting none, with barriers that were 0.16 eV too low on average, and nearly 0.4 eV on ZnS, ZnTe and CdTe. The difference between two contacts on one III–V crystal was worse than predicting none, and so was that between two nitrides or other such compounds on Si or Ge. On Ge, counting a later comparison, six of the seven contacts that were calculated under 0.35 eV measure 0.49 to 0.60. The ordered alloys, InAs, GaSb, AlSb, AlP, BP, BAs, BeTe, CdSe, the polar faces of CdS, compound contacts on any of these but Si and Ge, hole barriers, interface energies and the effect of changing the face are unchecked.", "properties": {"electron barrier": {"bar": "missed, with an error in a change of 0.42 eV, against a bar of 0.40 and 1.50 for predicting no change, once two partly finished cases are counted", "least_change_taken_as_resolved": "0.45 eV"}}, "failed": {"a barrier's change between two contacts on one III–V crystal": "an error in a change of 0.22 eV, against a bar of 0.40 and 0.17 for predicting no change", "a barrier's change between two nitrides or other such compounds on Si or Ge": "an error in a change of 0.36 eV, against a bar of 0.40 and 0.26 for predicting no change"}}, "notes": ["with one cell, the barrier is that of the arrangement found, and another search could give a different one", "arsenic's chemical potential is against its layers as r²SCAN relaxed them, which lie much further apart than in grey arsenic", "every interface is clean and at 0 K; the search lets the outer 3 to 4 Å of each crystal mix, which for a reactive metal can take up most or all of the contact, as that may be only 11 Å thick", "the search is short and can miss the lowest arrangement, and the barriers have no image lowering or band bending", "the k-mesh is shifted to leave out the zone's centre, so states at a band's very edge aren't sampled; a negative barrier means that the Fermi level lies in the band, and its size is rough", "VASP supplied the band edges' small steps from the k-mesh to the true extrema, and the spin–orbit shift", "the two mixed elements' chemical potentials differ as the energies of formation of InAs and GaAs do, or as nearly as the contact allows", "InGaAs₂ is an ordered crystal, which stands for the alloy with equal parts"], "caution": "Some of these results are doubtful; see the notes after them.", "electron_barrier_eV": -0.03, "hole_barrier_eV": 0.55, "hse06_band_gap_eV": 0.52, "interface_energy_J_per_m2": 0.71, "interface_energy_with_no_reservoir_J_per_m2": 0.77, "values_are": "means over the cells", "cells_without_a_result": 0, "barrier_standard_error_eV": 0.14, "barrier_standard_error_is": "from the 0.14 eV by which such a contact's cells usually scatter", "chemical_potentials_against_the_elements_eV": {"In": -0.36, "Ga": -0.49, "As": -0.36, "Tl": 0.0}, "cells": [{"contact_face": "(0001)", "contact_strains_percent": [-0.3, -4.0], "area_angstrom2": 51.8, "formula": "As25Ga12In12Tl28", "electron_barrier_eV": -0.03, "hole_barrier_eV": 0.55, "interface_energy_J_per_m2": 0.71, "k_mesh": [6, 4, 1], "largest_force_eV_per_angstrom": 0.06, "relaxation_settled": true, "thickest_mixed_layer_angstrom": 0.2, "contact_atoms": 28, "contact_atoms_over_3.6_angstrom_from_the_semiconductors": 19, "structure_from_the_learned_potential": {"lattice_angstrom": [[4.154, 4.154, 0.0], [-8.308, 4.154, 0.0], [-1.034, 2.132, 40.779]], "species": ["Tl", "Tl", "Tl", "Tl", "Tl", "Tl", "Tl", "Tl", "As", "As", "Tl", "In", "In", "In", "As", "As", "As", "Ga", "Ga", "Ga", "As", "As", "As", "In", "In", "In", "As", "As", "As", "Ga", "Ga", "Ga", "As", "As", "As", "In", "In", "In", "As", "As", "As", "Ga", "Ga", "Ga", "As", "As", "As", "In", "In", "In", "As", "As", "As", "Ga", "Ga", "Ga", "Tl", "As", "As", "Tl", "Tl", "Tl", "Tl", "Tl", "Tl", "Tl", "Tl", "Tl", "Tl", "Tl", "Tl", "Tl", "Tl", "Tl", "Tl", "Tl", "Tl"], "cartesian_positions_angstrom": [[0.394, 3.91, -16.296], [-2.162, 6.419, -16.229], [-0.624, 0.526, -16.143], [-5.629, 5.418, -15.625], [-2.841, 3.259, -15.747], [-0.162, 5.64, -13.399], [-3.829, 6.973, -13.284], [-0.041, 2.231, -13.215], [-2.369, 4.074, -12.036], [2.103, 4.184, -12.019], [-5.302, 4.297, -12.182], [-2.1, 2.068, -10.265], [-2.062, 6.135, -10.328], [2.088, 2.246, -10.212], [-4.115, 6.246, -8.669], [-4.169, 2.064, -8.667], [-0.011, 2.084, -8.668], [-4.159, 4.151, -7.304], [0.012, 0.011, -7.287], [-0.004, 4.156, -7.28], [-6.224, 4.158, -5.928], [2.084, 4.154, -5.928], [-2.085, 4.15, -5.928], [-2.077, 6.231, -4.323], [2.077, 2.077, -4.323], [-2.077, 2.077, -4.323], [0.0, 6.231, -2.726], [-4.154, 6.231, -2.726], [0.0, 2.077, -2.726], [-4.154, 4.154, -1.363], [0.0, 0.0, -1.363], [0.0, 4.154, -1.363], [-6.231, 4.154, 0.0], [2.077, 4.154, 0.0], [-2.077, 4.154, 0.0], [-2.077, 6.231, 1.597], [2.077, 2.077, 1.597], [-2.077, 2.077, 1.597], [0.0, 6.231, 3.195], [-4.154, 6.231, 3.195], [0.0, 2.077, 3.195], [-4.154, 4.154, 4.557], [0.0, 0.0, 4.557], [0.0, 4.154, 4.557], [-6.233, 4.129, 5.934], [2.085, 4.177, 5.94], [-2.082, 4.144, 5.92], [-6.199, 6.229, 7.489], [-2.124, 6.196, 7.527], [-2.064, 2.106, 7.551], [-0.037, 6.198, 9.131], [0.059, 2.081, 9.125], [-4.179, 6.211, 9.182], [-4.483, 4.113, 10.489], [0.329, 4.147, 10.5], [0.003, 0.02, 10.532], [-2.094, 3.464, 11.825], [2.205, 4.539, 12.051], [-6.351, 4.092, 12.075], [-4.209, 6.142, 13.292], [-0.534, 5.996, 13.352], [0.632, 2.328, 13.425], [-3.15, 3.572, 15.746], [-0.959, 0.792, 15.921], [-2.399, 6.88, 16.269], [0.003, 4.282, 16.34], [-5.842, 5.877, 16.309], [-3.926, 5.179, 18.908], [-0.622, 6.085, 19.052], [1.867, 3.526, 19.114], [-7.36, 4.452, 19.088], [-1.523, 2.678, 18.9], [-2.5, 6.715, 21.751], [-3.338, 3.468, 21.791], [-0.917, 0.896, 21.87], [-5.745, 5.897, 21.986], [0.014, 4.127, 21.852]]}, "structure_relaxed_in_r2scan": {"lattice_angstrom": [[4.154, 4.154, 0.0], [-8.308, 4.154, 0.0], [0.559, 1.388, 40.711]], "species": ["Tl", "Tl", "Tl", "Tl", "Tl", "Tl", "Tl", "Tl", "As", "As", "Tl", "In", "In", "In", "As", "As", "As", "Ga", "Ga", "Ga", "As", "As", "As", "In", "In", "In", "As", "As", "As", "Ga", "Ga", "Ga", "As", "As", "As", "In", "In", "In", "As", "As", "As", "Ga", "Ga", "Ga", "As", "As", "As", "In", "In", "In", "As", "As", "As", "Ga", "Ga", "Ga", "Tl", "As", "As", "Tl", "Tl", "Tl", "Tl", "Tl", "Tl", "Tl", "Tl", "Tl", "Tl", "Tl", "Tl", "Tl", "Tl", "Tl", "Tl", "Tl", "Tl"], "cartesian_positions_angstrom": [[0.03, 3.601, -16.614], [-2.259, 6.438, -16.244], [-0.992, 0.256, -16.036], [-5.682, 5.313, -15.332], [-3.151, 3.001, -16.452], [-0.007, 5.753, -13.467], [-3.73, 6.89, -13.258], [-0.004, 2.299, -13.269], [-2.389, 4.034, -12.034], [2.207, 4.249, -12.009], [-5.299, 4.282, -11.952], [-2.065, 2.086, -10.251], [-1.991, 6.076, -10.354], [2.148, 2.348, -10.209], [-4.054, 6.249, -8.667], [-4.133, 2.03, -8.63], [0.04, 2.086, -8.664], [-4.125, 4.15, -7.311], [0.066, 0.004, -7.289], [0.043, 4.136, -7.254], [-6.187, 4.16, -5.918], [2.132, 4.152, -5.921], [-2.057, 4.148, -5.924], [-2.077, 6.231, -4.323], [2.077, 2.077, -4.323], [-2.077, 2.077, -4.323], [0.0, 6.231, -2.726], [-4.154, 6.231, -2.726], [0.0, 2.077, -2.726], [-4.154, 4.154, -1.363], [0.0, 0.0, -1.363], [0.0, 4.154, -1.363], [-6.231, 4.154, 0.0], [2.077, 4.154, 0.0], [-2.077, 4.154, 0.0], [-2.077, 6.231, 1.597], [2.077, 2.077, 1.597], [-2.077, 2.077, 1.597], [0.0, 6.231, 3.195], [-4.154, 6.231, 3.195], [0.0, 2.077, 3.195], [-4.154, 4.154, 4.557], [0.0, 0.0, 4.557], [0.0, 4.154, 4.557], [-6.23, 4.135, 5.92], [2.084, 4.189, 5.931], [-2.084, 4.152, 5.92], [-6.19, 6.234, 7.477], [-2.122, 6.212, 7.536], [-2.076, 2.11, 7.566], [-0.048, 6.234, 9.148], [0.073, 2.117, 9.088], [-4.181, 6.239, 9.18], [-4.466, 4.15, 10.53], [0.275, 4.179, 10.545], [-0.001, 0.068, 10.504], [-2.091, 3.457, 11.822], [2.222, 4.642, 12.008], [-6.382, 4.178, 12.042], [-4.027, 6.053, 13.277], [-0.598, 6.081, 13.333], [0.738, 2.399, 13.328], [-3.34, 3.638, 15.847], [-1.258, 0.75, 15.347], [-2.682, 6.986, 16.472], [-0.213, 4.259, 16.085], [-5.977, 5.856, 16.394], [-3.357, 5.16, 18.942], [-0.156, 6.135, 18.591], [2.37, 3.438, 19.083], [-6.703, 4.423, 19.56], [-1.06, 2.408, 18.513], [-3.281, 6.619, 21.949], [-4.086, 3.3, 21.553], [-1.353, 1.121, 21.614], [-6.45, 6.309, 22.295], [-0.716, 4.242, 21.211]]}}], "notes_on_the_results": {"notes": ["at electron barriers under 0.17 eV the Fermi level is inside r²SCAN's own conduction band, whose electrons may hold the barrier up", "the search could add or remove atoms at the chemical potentials given, as if from a reservoir, and the interface energy includes what that gained; had the two crystals been their only source, with pure elements left over or the alloy's proportions shifted, the same cells would give 0.77 J/m², or less if those elements reacted in turn", "in cell 1 the thin contact has sheared, changed its structure or lost its order, as most atoms in its middle have left its crystal's sites, and the interface energy includes what that gained", "along (001) this ordered alloy is a stack of pure planes, and the search tried only three of each face's four endings, so which parent compound's layer meets the contact, and a surplus of up to a plane, may come from that limit or from only a slight preference", "the calculated gap is 0.2 to 0.4 eV narrower than the measured one"]}, "run_times": ["structure search with the learned potential PET-MAD (77 atoms): 349 s on 16 vCPUs (AMD EPYC).", "r²SCAN relaxation in our DFT code (77 atoms): 269 s on 16 vCPUs (AMD EPYC).", "r²SCAN single point in our DFT code (77 atoms): 613 s on 16 vCPUs (Intel Xeon)."]}